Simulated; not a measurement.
{"formula": "Sr2YFe3O8", "space_group": "P4/mmm", "property": "Raman spectrum", "method": {"name": "harmonic modes at Γ, from force constants by displacements in r²SCAN+U", "program": "The DFT code, with our own scripts for the modes and their symmetries", "known_error": "In our tests on 11 magnets with a gap, ten of them with a U, half of 62 measured Raman lines were met within 1.2%, and nine in ten within 3.8%."}, "notes": ["Only a few kinds of bond are examined in naming a mode's motion, so it may also stretch others.", "Scattering by magnons is left out.", "The remaining notes are on the crystal's structure and ground state.", "In our tests on oxides, the gap in r²SCAN with a U missed measured ones by 0.5 eV on average, and was about as often too wide as too narrow.", "r²SCAN+U can choose the wrong magnetic order, or give one to a crystal that really has none."], "structure": {"cell": {"a": 3.862, "c": 11.723}, "sites": [["Sr", "2g", 0, 0, 0.3482], ["Y", "1a", 0, 0, 0], ["Fe", "1d", 0.5, 0.5, 0.5], ["Fe", "2h", 0.5, 0.5, 0.163], ["O", "2e", 0, 0.5, 0.5], ["O", "2h", 0.5, 0.5, 0.3199], ["O", "4i", 0, 0.5, 0.119]], "relaxed_in": "r²SCAN+U (U = 2.5 eV on Fe)", "starting_structure": "a calculated one from the Materials Project"}, "values": {"lines_allowed_by_symmetry": 10, "strongest_line_cm-1": null, "strongest_line_percent_of_area": null, "strongest_line_efficiency_1e-9_per_cm_per_sr": null, "total_efficiency_1e-9_per_cm_per_sr": null, "lines": [{"frequency_cm-1": 101, "symmetry": "Eg", "kinetic_energy_and_motion": "Sr 87%"}, {"frequency_cm-1": 139, "symmetry": "Eg", "kinetic_energy_and_motion": "Fe 58%, O 29%"}, {"frequency_cm-1": 165, "symmetry": "A1g", "kinetic_energy_and_motion": "Sr 86%"}, {"frequency_cm-1": 233, "symmetry": "A1g", "kinetic_energy_and_motion": "Fe 68%, O 19%"}, {"frequency_cm-1": 256, "symmetry": "Eg", "kinetic_energy_and_motion": "O 96%"}, {"frequency_cm-1": 326, "symmetry": "Eg", "kinetic_energy_and_motion": "O 75%, Fe 25%; stretches Fe–O"}, {"frequency_cm-1": 349, "symmetry": "B1g", "kinetic_energy_and_motion": "O 100%"}, {"frequency_cm-1": 484, "symmetry": "A1g", "kinetic_energy_and_motion": "O 92%"}, {"frequency_cm-1": 528, "symmetry": "Eg", "kinetic_energy_and_motion": "O 96%; stretches Fe–O"}, {"frequency_cm-1": 723, "symmetry": "A1g", "kinetic_energy_and_motion": "O 86%; stretches Fe–O"}], "optical_modes_by_where_symmetry_allows_them": {"Raman": "4A1g + B1g + 5Eg", "infrared": "6A2u + 8Eu", "neither Raman nor infrared": "2B2u"}}, "ground_state": {"method": "r²SCAN+U", "program": "dft", "energy_above_hull_meV_per_atom": 0, "magnetic_order": "antiferromagnetic"}, "notes_on_the_results": {"notes": ["The lines' areas aren't calculated. The DFT code gives a magnet's only in a GGA, and in PBEsol without a U this one has no gap, or almost none.", "A separate calculation of its harmonic spectrum, by frozen waves, found no imaginary mode at its own wavevectors."]}, "run_times": {"this_property": ["r²SCAN+U finite-difference Γ-point phonons with their ground state (28 atoms, 75 k-points, spin-polarised): 8.3 min on 16 vCPUs (AMD EPYC).", "PBEsol single point (28 atoms, 25 k-points, spin-polarised): 15 s on 4 vCPUs (Intel Xeon).", "Together these used 2.2 vCPU-hours."]}}